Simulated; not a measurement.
{"formula": "K2Sc2NpO6", "space_group": "C2/m", "property": "refractive index and optical absorption", "method": {"name": "r²SCAN by independent particles, moved to HSE06's gap, without excitons, local fields, phonons or spin–orbit coupling", "program": "dft", "known_error": "We have no test on magnets, and in our tests on 54 other crystals with direct gaps over 1.2 eV, it missed the refractive index measured below the gap by 3% on average."}, "notes": ["Spin–orbit coupling, which is left out, splits a partly filled f shell, and may change the gap and this spectrum markedly.", "The onsets share the error of HSE06's gap. We have no test on such magnets, and in our tests on four magnetic dioxides of actinides HSE06 missed the measured gap by 0.3 eV on average.", "The remaining notes are on the crystal's structure and ground state.", "A partly filled 5f shell has several states in r²SCAN, and a calculation can end in one that is up to 0.1 eV per atom above the lowest, with another gap and another ranking of the magnetic orders.", "The ground state's moments on neptunium are the spins alone, without the orbital moments that spin–orbit coupling brings. The real moments on neptunium, and their order, may be quite different, or they may vanish.", "r²SCAN puts the filled 5f levels of neptunium too high and the empty ones too low, so the real gap may be much wider than r²SCAN's, as it was by 1.5 to 2 eV in our tests of three dioxides.", "With spin–orbit coupling a gap in r²SCAN is usually too narrow, so it needn't be nearer the real one than the gap without.", "r²SCAN can choose the wrong magnetic order, or give one to a crystal that really has none."], "caution": "Some of these results are doubtful; see the notes after them.", "values": {"refractive_index_at_long_wavelengths": 1.81, "electronic_permittivity": 3.27, "refractive_index_at_589_nm": 1.84, "refractive_index_at_589_nm_by_polarisation": {"perpendicular to the ab plane": 1.73, "along a": 1.89, "along b": 1.89}, "birefringence_at_long_wavelengths": 0.143, "birefringence_at_589_nm": 0.157, "abbe_number": 38, "onset_of_direct_absorption_at_1_per_μm_eV": 3.82, "onset_above_band_gap_eV": 0.3, "onset_of_direct_absorption_at_10_per_μm_eV": 4.75, "direct_absorption_at_589_nm_per_μm": 0, "efficiency_of_an_ideal_solar_cell_0.5_μm_thick_by_direct_absorption_percent": 0.3}, "structure": {"cell": {"a": 5.701, "b": 9.904, "c": 6.582, "beta": 107.91}, "sites": [["K", "4g", 0, 0.1716, 0], ["Sc", "4h", 0, 0.3338, 0.5], ["Np", "2c", 0, 0, 0.5], ["O", "4i", 0.2807, 0, 0.33], ["O", "8j", 0.2288, 0.1758, 0.6704]], "relaxed_in": "r²SCAN", "starting_structure": "a calculated one from the Alexandria database"}, "ground_state": {"method": "r²SCAN", "program": "dft", "energy_above_hull_meV_per_atom": 56, "magnetic_order": "antiferromagnetic", "kind_of_order_is_decided_in_this_method": false}, "notes_on_the_results": {"notes": ["Every transition is moved up by 2.02 eV, which makes the least direct gap 3.57 eV, as in HSE06. The band gap in HSE06 is 3.53 eV, and without phonons nothing is absorbed between the two.", "The transition across r²SCAN's least direct gap is forbidden or nearly so: its Kane energy 2|p|²/m is under 0.01 eV. No transition at that point up to 3.0 eV higher has a mean Kane energy of 1 eV.", "Some polarisation reaches 1 per μm at 3.77 eV, but from 4.14 to 4.40 eV none does, and only at 4.57 eV do they all. The first polarisation lies at 32° from a and the last at 31° from c, 78° apart. In between, the strongest absorption falls back to 0.00 per μm, at 4.35 eV.", "Up to 11 eV, the mean ε₂, smoothed by 0.1 eV, has peaks of 0.80 at 4.8 eV, 0.57 at 5.5 eV, 4.5 at 8.3 eV and 4.6 at 10.7 eV.", "The shift exceeds the gap that it corrects, so the strength of the absorption near the edge is uncertain. Where that absorption is strong, the index is uncertain too, even at long wavelengths. In a magnet one shift for all transitions is crude, and those within an ion's own shell, which colour many such crystals, are missing. With Np, spin–orbit coupling could lower the edge by anything from almost nothing to about 1.2 eV, and no value from this spectrum is corrected for that. If p, d or f levels of Np form a band edge, spin–orbit coupling mixes them, which can brighten a weak or forbidden transition, though not one that parity forbids, and can shrink the spread between polarisations. r²SCAN misplaces the f levels of Np, so the transitions from or to them are unreliable.", "A weaker band lies below the main absorption, and the onset at 1 per μm may be either's.", "The remaining notes are on the crystal's structure and ground state.", "Its orders lie further apart than couplings of spins could put them, mostly by their fillings of the 5f orbitals, so the order is in doubt."]}, "run_times": {"this_property": ["HSE06 single point with band energies, 2 runs (22 atoms, 24 k-points, bands at 5 k-points, spin-polarised): 17 to 18 min each on 16 vCPUs (Intel Xeon).", "PBEsol+U single point, 2 runs (22 atoms, 8 k-points, spin-polarised): 23 s to 6.8 min each on 4 vCPUs (Intel Xeon).", "PBEsol+U search for the lowest filling of the orbitals (22 atoms, 8 k-points, spin-polarised, light settings): 3.4 min on 4 vCPUs (Intel Xeon).", "r²SCAN single point with independent-particle optics, 2 runs (22 atoms, 120 k-points, spin-polarised): 5.9 min (1 k-point for the optics, 77 empty bands) and 31 min (117 empty bands, k·p interpolation between the k-points) on 16 vCPUs (Intel Xeon).", "Together these used 20 vCPU-hours."]}}